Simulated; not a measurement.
{"molecule": "SiHClBr2", "what": "The cross section and rate for the ionisation of dibromochlorosilane by electrons, with its polarisability, in the gas", "formula": "HBr2ClSi", "about": "Each species is calculated as one molecule in vacuum, in its lowest form found. Molecules are chosen to fill series, and some have never been made.", "series": ["The ions of SiClBr2X, in the gas", "The ions of SiHBr2X, in the gas", "The ions of SiHClX2, in the gas", "The ions of SiHClBrₙ, in the gas"], "method": {"structure": "The lowest form found of the neutral, a singlet, from starts that the learned potential OrbMol-v2 proposed. It was relaxed in ωB97X-D3(BJ), in PySCF.", "cross_section": "The binary-encounter-Bethe (BEB) model of Kim and Rudd (Phys. Rev. A 50, 3954), a formula with no fitted constant, on the binding and kinetic energies of Hartree–Fock orbitals from PySCF 2.15.1. Those are in def2-TZVP. The level with the largest share (94%) of the orbital that ωB97X-D3(BJ)'s ion lacks is moved to ωB97M-V's vertical ionisation energy, as is any that lies above that, and the others keep Hartree–Fock's energies, which are often too deep. The rates depend strongly on those levels, so they're rougher than the peak. It's the total over all the ions that a collision gives, but leaves out excitation followed by autoionisation. Orbitals of like energies are listed together. Atoms beyond Ne have that basis uncontracted, and SBKJC core potentials, after Huo and Kim (Chem. Phys. Lett. 319, 576). Ionisation from those cores is left out.", "on_G₀W₀'s_levels": "The same sum, on ωB97X-D3(BJ)'s orbitals in that basis, with their binding energies from PySCF's G₀W₀ (density-fitted, by analytic continuation), and with no level moved. Each estimates a band of the photoelectron spectrum, without spin–orbit coupling, though beyond about 20 eV a real band often breaks up into satellites. Levels that DFT puts deeper than 40 eV only keep DFT's energies, and are marked so. A level's make-up is Löwdin's, in the free atoms' orbitals.", "dipole_and_polarisability": "ωB97M-V without its VV10 term, in PySCF, with all electrons in x2c-TZVPPall and diffuse functions. The polarisability is the electronic part alone, from the dipole in small static fields."}, "checks_against_measurements": ["On 13 measured peak cross sections of main-group molecules (etchants, CO2 and halides of Si, Ga, Ge and Sn), BEB on Hartree–Fock's levels is off by a mean of 1.54 Å² (20.6%), and it misses the limits that were set beforehand (20% in values, 50% in their differences, and 85% of those with the right sign). Its mean signed error is -9.8%, and its largest is 3.71 Å². Its differences between related molecules are 38% off, and 10 of the 11 that are clearly not zero have the right sign. On those 13, BEB on G₀W₀'s levels is off by 22.7%, and misses the limits too. On 7 more (alcohols, oxides of nitrogen and C2H2), which are too few to judge, the two are off by 12.5% and 20.6%, or 16.1% and 19.5% with a rough value for SiMe4.", "The rates, and the cross sections away from the peak, aren't checked.", "On 240 measured photoelectron bands up to 20 eV, of 50 small closed-shell molecules with no metal (matched in order), G₀W₀ is off by a mean of 0.24 eV (1.6%) and at most 1.0 eV, which passes the limit of 3% that was set beforehand. On 58 measured first bands of closed shells, many with heavy atoms, G₀W₀ is off by a mean of 0.15 eV (1.3%) and at most 0.5 eV, which passes the limit of 3% that was set beforehand. Radicals' aren't checked.", "On 16 measured polarisabilities (of hydrides, halides, three metallocenes and OsO4), ωB97M-V is off by a mean of 0.31 Å³ (3.6%), which passes the limit of 6% that was set beforehand, as do its trends. Its mean signed error is -2.2%, and its largest is 0.93 Å³. Its differences between related molecules are 11% off, and 23 of the 23 that are clearly not zero have the right sign."], "vertical_ionisation_energy_eV": {"ωB97M-V": 10.93, "PBE0-D3(BJ)": 10.6, "r²SCAN-D4": 10.42, "B2GP-PLYP-D3(BJ)": 10.85, "CCSD(T)": 11.01}, "Hartree–Fock_orbitals_[binding_eV,kinetic_eV,electrons]": [[11.5, 19.5, 2, "moved to the ionisation energy"], [11.9, 18.8, 4], [12.3, 19.1, 2], [13.1, 21.5, 4], [14.9, 18.3, 4], [15.6, 18.0, 2], [19.5, 13.9, 2], [28.8, 13.2, 4], [30.8, 13.1, 2]], "BEB_cross_section_Å²": {"12 eV": 0.163, "15 eV": 1.85, "20 eV": 5.38, "30 eV": 9.86, "50 eV": 13.1, "70 eV": 13.5, "100 eV": 12.7, "200 eV": 9.63, "500 eV": 5.42, "1000 eV": 3.23}, "its_peak": {"eV": 66, "Å²": 13.5}, "BEB_rate_coefficient_for_Maxwellian_electrons_m³_per_s": {"kT = 2 eV": {"value": 2.5e-16, "with_the_methods'_highest_and_lowest_ionisation_energies": [2.5e-16, 2.8e-16]}, "kT = 3 eV": {"value": 2.5e-15, "with_the_methods'_highest_and_lowest_ionisation_energies": [2.5e-15, 2.7e-15]}, "kT = 5 eV": {"value": 1.8e-14, "with_the_methods'_highest_and_lowest_ionisation_energies": [1.8e-14, 1.9e-14]}, "kT = 10 eV": {"value": 9.7e-14, "with_the_methods'_highest_and_lowest_ionisation_energies": [9.7e-14, 1e-13]}}, "on_G₀W₀'s_levels": {"G₀W₀_levels_[binding_eV,kinetic_eV,electrons,make-up]": [[11.1, 19.9, 2, "93% Br 4p"], [11.4, 19.1, 4, "86% Br 4p"], [11.8, 19.9, 2, "72% Br 4p, 22% Cl 3p"], [12.5, 21.4, 4, "60% Cl 3p, 35% Br 4p"], [14.2, 18.1, 4, "46% Br 4p, 26% Cl 3p"], [14.7, 17.8, 2, "41% Cl 3p, 26% Si 3p"], [18.1, 14.0, 2, "30% Si 3s, 20% Br 4p"], [24.7, 13.7, 4, "74% Br 4s"], [26.2, 12.6, 2, "60% Cl 3s"]], "BEB_cross_section_Å²": {"12 eV": 0.298, "15 eV": 2.42, "20 eV": 6.3, "30 eV": 11.2, "50 eV": 14.5, "70 eV": 14.8, "100 eV": 13.9, "200 eV": 10.4, "500 eV": 5.82, "1000 eV": 3.46}, "its_peak": {"eV": 64, "Å²": 14.9}, "BEB_rate_coefficient_for_Maxwellian_electrons_m³_per_s": {"kT = 2 eV": 3.2e-16, "kT = 3 eV": 3.1e-15, "kT = 5 eV": 2.1e-14, "kT = 10 eV": 1.1e-13}, "agreement": "Its first level, at 11.05 eV, is within 1% of ωB97M-V's vertical ionisation energy without its spin–orbit shift. Its peak is 10% above that on Hartree–Fock's levels, and its rate at kT = 3 eV is 23% above theirs."}, "in_ωB97M-V": {"dipole_moment_D": 0.7, "mean_polarisability_Å³": 12.0}, "atoms_in_ωB97X-D3(BJ)_Å": "Si 0.000 0.000 0.000; H -0.200 -1.035 -1.018; Cl -1.791 0.821 0.485; Br 0.898 -0.896 1.783; Br 1.326 1.552 -0.788", "run_times": ["ωB97X-D3(BJ) relaxations of a neutral species, with its vibrations, and its single points in four functionals and with spin–orbit coupling, and its ions at that structure, its Hartree–Fock orbitals and its dipole in small fields, in PySCF (5 atoms): 338 s on 4 vCPUs (AMD EPYC).", "ωB97X-D3(BJ) single points of a neutral and its cation, with the neutral's Hartree–Fock orbitals and G0W0 levels, in PySCF (5 atoms): 101 s on 4 vCPUs (AMD EPYC)."]}